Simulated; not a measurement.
{"step": "TaF5* → TaF4* + F*", "covered_by": "F*, 24 in the cell, or 15.7 a nm²", "face": "TaSi₂(10-12)", "about": "Part of a network of reactions for the thermal atomic layer deposition of TaSi2 on itself. The slab was cut from the crystal at rev-vdW-DF2's lattice (a = 4.800, c = 6.586 Å), and is 7.6 Å thick, with its lowest 52% of atoms held and Si outermost. In rev-vdW-DF2 it had the lowest surface energy of 24 endings of 6 low-index faces that aren't polar, each in its smallest cell, at chemical potentials midway between those of the film's equilibria with its two neighbouring solids. In rev-vdW-DF2's tests of this slab with Cl, CO and an adatom, a finer k-mesh than the energies' moved an energy of adsorption by up to 0.009 eV (0.6%), a wider cell (where the site was the same) by 0.01 eV (0.7%), and more held layers by 0.06 eV (3.8%), where the percentages are of those energies' mean size.", "method": "Plane-wave PAW DFT in our DFT code. rev-vdW-DF2 made the structures and vibrations, from starts that learned potentials proposed, and r²SCAN+rVV10, optB88-vdW and RPBE are single points on those structures. optB88-vdW is close kin to rev-vdW-DF2, so their agreement shows little. RPBE has no dispersion, so it binds large fragments too weakly, to the slab and to each other. A star marks what is adsorbed. Energies are electronic, with no zero-point energy unless they say so. PET-MAD ran with D3 dispersion. The slab is Ta27Si60, with its lowest 45 atoms held, in a cell of 1.53 nm² by 25 Å, with a dipole correction. Its k-mesh is 2×2 shifted for structures and 3×3 shifted for energies, which are extrapolated from a Gaussian smearing of 0.2 eV. Each energy had a search for lower electronic states. rev-vdW-DF2's also tested for a magnet, and the other methods have spin only where it found one. In a bond or a structure the slab's atoms are marked (s) and the layer's (l), and z is from the slab's highest atom under the layer alone. Atoms count as bonded within 1.22 times the sum of their covalent radii plus 0.1 Å, and hollows of different stacking aren't told apart. Wavenumbers are with the slab held still, so by the reduced mass the stretch of a bond to one of its atoms is too low, by up to about half where that atom is much the lighter. The layer is held still too, so the stretch of a heavy atom's bond to one of its light atoms can be several times too low. The layer's copies are spectators, and whatever the equation names is added to them. Every structure has that same count, which stay whole on the slab but are arranged anew, and its energy is taken against the layer alone, as its own search arranged it, which needn't be the lowest way. What is added can squeeze the spectators into the rest of a small cell, which can cost more than on a wide face at this coverage. Only a metal atom that is added, bare or in a complex, may bond to spectators, and not if one of its ligands is their like. Any other bond to one counts as another species, and so as another step. Whether such a layer would form, or last at a process's temperature, isn't tested here. Each reactant and product is at its lowest found, in a cell of its own with the whole layer. But TaF5* was sought by landing the free molecule, so a lower form may lie behind a barrier. A path may pass through such a form, and the values still count from the given one.", "the_layer_alone_in_rev-vdW-DF2": {"copies_by_their_bonds": {"F to 1 Si": 12, "F to 1 Si and 1 Ta": 11, "F to 2 Si": 1}, "it_rebuilds_the_face": "It moves atoms of the slab by up to about 1.8 Å."}, "search": "The learned potential PET-MAD began 18 scans and 40 guesses with the bonds half made, tried tops in 96 further arrangements of the spectators, and refined the lowest. DFT tried 2 of its lowest paths, and a lower one may exist. Moves between sites, of the spectators too, are taken to be faster than the step.", "known_errors": ["Against 15 barriers of small molecules on Ru, Rh, Ir and NiAl, derived from measurements (three are those of functionals that match molecular beams, one of them RPBE), the mean absolute error was 0.41 eV (46% of the mean size) in rev-vdW-DF2, 0.50 (55%) in r²SCAN+rVV10, 0.35 (39%) in optB88-vdW and 0.16 (18%) in RPBE. On average rev-vdW-DF2 put the 7 from the gas 0.56 eV (77%) too low, the 5 splittings on the surface 0.29 eV (31%) too low and the 3 recombinations 0.28 eV (22%) too high. In rev-vdW-DF2, 29 differences between them of over 0.2 eV (0.87 on average) were 58% off, and 86% had the right sign. So rev-vdW-DF2 missed our pass mark (0.2 eV and 25%, with differences under 50% off and 85% right in sign). RPBE met it. Trends between faces are barely tested. No measured case had a halogen, a precursor or a large ligand, or was on Mo or a silicide.", "In all 26 whole reactions that were checked against tabulated enthalpies (of metal halides, carbonyls and RuO₄), all four methods put the way from the gaseous precursor to the film too far uphill, by a mean 1.6 to 1.9 eV a molecule (47% to 57% of the mean size). Their spread doesn't show this error, and how it's shared among the steps is unknown.", "That check is of clean faces. Among spectators only two values were checked, water's binding among O on Ru and CO's barrier to burning among O on Rh (with 0.44 of a layer, against the measured 0.5), and the mean absolute error was 0.18 eV (20% of the mean size) in rev-vdW-DF2, 0.33 (37%) in r²SCAN+rVV10, 0.18 (21%) in optB88-vdW and 0.27 (30%) in RPBE. These are too few for a pass.", "A lower arrangement may exist. A fragment that is no step's reactant has seldom had such a start.", "Of 161 random states and tops on covered faces, a search twice as long from another seed found one lower by over 0.1 eV for 29 (18%), by 1.12 eV at most, and only a higher one for 25. It found one for 1 of the 2 that had none.", "In 14 random cases with no spin in the narrower cells, VASP's r²SCAN+rVV10 gave the saddles' heights over their two ends within 0.008 eV of this program's on average (1.0% of their mean size), and 0.04 eV at worst."], "outcome": "The top is a saddle that was converged on DFT's forces, with a negative curvature along its mode. DFT relaxations from its two sides gave the structures before and after it. Those could stop at 0.05 eV/Å, so either may be a shelf and no true minimum.", "top_above_the_reactants_eV": {"covered": {"rev-vdW-DF2": 0.57, "r²SCAN+rVV10": 0.64, "optB88-vdW": 0.56, "RPBE": 0.57, "range": "0.08 eV, 14% of their mean size (0.08 eV without RPBE)"}, "clean": {"rev-vdW-DF2": 0.41, "r²SCAN+rVV10": 0.42, "optB88-vdW": 0.45, "RPBE": 0.64}}, "top_above_the_free_molecule_eV": {"covered": {"r²SCAN+rVV10": -0.36, "optB88-vdW": -0.3, "RPBE": 1.06, "signs": "differ, but only by RPBE's"}, "clean": {"rev-vdW-DF2": -0.31, "r²SCAN+rVV10": -0.5, "optB88-vdW": -0.41, "RPBE": 0.7}}, "rise_of_the_top_from_the_clean_face_eV": {"r²SCAN+rVV10": 0.14, "optB88-vdW": 0.11, "RPBE": 0.35, "signs": "agree"}, "rates": {"about": "By transition-state theory, at kT/h over the highest in free energy of the top and the two sides, with no tunnelling, diffusion or count of equivalent paths. Where two fragments meet, a constant is per site, and is to be multiplied by both coverages. The adsorbate's atoms vibrate harmonically on a rigid slab, with imaginary modes and those under 50 cm⁻¹ raised to that, which understates the entropy of what is loosely bound. They leave out the layer's own vibrations and the entropy of its arrangements. The products apart have no energy here, so no rise to them is counted.", "°C": [200, 300, 400], "forward": {"rev-vdW-DF2_zero_point_change_to_the_top_eV": 0.0, "rev-vdW-DF2_prefactor_over_the_top_at_300_°C_per_s": "1.9e+12", "log10_rate_constant_per_s": {"rev-vdW-DF2": [6.2, 7.3, 8.0], "r²SCAN+rVV10": [5.5, 6.7, 7.5], "optB88-vdW": [6.3, 7.3, 8.1], "RPBE": [6.3, 7.3, 8.1], "range": [0.8, 0.6, 0.6], "range_without_RPBE": [0.8, 0.6, 0.6]}}, "from_the_gas": {"about": "Of an ideal gas that is trapped at every collision, and then either leaves or takes this step, on 15 sites a nm². It assumes a free way to where the path begins, which may be a ready hole in the layer, so the real chance may be orders of magnitude lower.", "collisions_per_site_and_s_at_10_Pa": [4900.0, 4400.0, 4100.0], "log10_chance_per_collision_if_the_way_in_is_free": {"rev-vdW-DF2": [-4.5, -4.4, -4.3], "r²SCAN+rVV10": [-1.2, -1.7, -2.0], "optB88-vdW": [-1.9, -2.3, -2.5], "RPBE": [-16.3, -14.2, -12.6], "range": [15.1, 12.5, 10.6], "range_without_RPBE": [3.3, 2.7, 2.3]}}}, "in_rev-vdW-DF2": {"apart": {"TaF5*": "Ta to 1 Si; F to 1 Si", "F*": "F to 1 Si"}, "along_the_path": {"before": {"eV_against_the_top_on_the_structures_mesh": -0.55, "parting_Ta1–F3_Å": 2.22, "bonded": "Ta to 1 Si; F to 1 Si"}, "top": {"eV_against_the_top_on_the_structures_mesh": 0.0, "parting_Ta1–F3_Å": 3.29, "bonded": "Ta to 1 Si; F to 1 Si (×2)"}, "after": {"eV_against_the_top_on_the_structures_mesh": -0.27, "parting_Ta1–F3_Å": 3.91, "bonded": "Ta to 1 Si; F to 1 Si (×2)"}}, "at_the_top": {"bonds_to_the_slab_Å": {"Ta1–Si(s)": [2.68], "F2–Si(s)": [2.27], "F3–Si(s)": [1.62]}, "own_bonds_Å": {"Ta1–F2": 1.95, "Ta1–F4": 1.85, "Ta1–F5": 1.86, "Ta1–F6": 1.85}, "bader_charge_e": -0.76, "bader_charges_e": {"Ta1": 2.6, "F2": -0.7, "F3": -0.85, "F4": -0.6, "F5": -0.62, "F6": -0.6}, "work_function_eV": {"the_layer_alone": 6.09, "with_it": 6.02}, "wavenumbers_cm-1": "19i 26 51 73 90 106 123 154 182 204 234 239 300 518 622 657 680 690", "to_the_nearest_spectators_Å": ["F3–F(l) 2.52", "F5–F(l) 2.58", "F2–F(l) 2.63"], "structure_Å": "Ta1 0.00 0.00 1.32; F2 1.93 0.28 1.32; F3 2.44 -2.00 0.36; F4 -0.17 1.74 1.92; F5 -1.85 -0.23 1.35; F6 0.26 -1.59 2.23; Si(s) 0.05 -0.25 -1.35; Si(s) 3.17 -0.71 -0.31; F(l) 4.48 -0.54 0.58; F(l) -3.29 -0.50 -0.77; F(l) 2.95 2.13 -0.25"}}, "notes": ["In RPBE the reactant lies above the free molecule at this structure, so barriers and rates from that state mean little there."], "doubts": ["The barrier to getting through the layer from the gas has no estimate here, and may be what limits this step.", "Some of these results are doubtful; see the notes after them."], "notes_on_the_results": {"doubts": ["TaF5*, with the layer, moves an atom of the slab by about 1.78 Å, so it doesn't simply lie on the face as that was cut.", "In rev-vdW-DF2 2 of 7 starts of TaF5* didn't stay as they were. The lowest of those bonded to a spectator, or changed or pushed off one, 0.49 eV above the given state.", "On PET-MAD 16 of 112 starts of TaF5* broke up, so it may split where it reaches the slab, as most of those starts put it in a ready hole in the layer. Its state is only the lowest that stayed whole.", "F*, with the layer, moves an atom of the slab by about 1.83 Å, so it doesn't simply lie on the face as that was cut.", "The top, with the layer, moves an atom of the slab by about 1.83 Å, so it doesn't simply lie on the face as that was cut.", "The top is taken against the reactant's rearranged layer too."]}, "run_times": ["a search for a fragment's layers with the learned potential PET-MAD (123 atoms): 4,101 s on 16 vCPUs (AMD EPYC).", "anneals by molecular dynamics, and relaxations with a learned potential, and not DFT (111 atoms): 147 s on one shared H100.", "relaxations with a learned potential, and not DFT (111 atoms): 2 s on one shared H100.", "rev-vdW-DF2 relaxation of a slab in our DFT code, 5 runs (111 atoms): 88 to 358 s each on 16 vCPUs (AMD EPYC, Intel Xeon).", "rev-vdW-DF2 single point on a slab in our DFT code, with a search for lower electronic states, 6 runs (111 to 117 atoms): 29 to 503 s each on 16 vCPUs (AMD EPYC, Intel Xeon).", "a search for a fragment's poses with the learned potential PET-MAD (93 atoms): 420 s on 16 vCPUs (AMD EPYC).", "a search for a step's saddles with the learned potential PET-MAD, 2 runs (93 to 117 atoms): 500 to 2,861 s each on 16 vCPUs (AMD EPYC, Intel Xeon).", "a search for a fragment's poses among spectators with the learned potential PET-MAD (117 atoms): 1,933 s on 16 vCPUs (AMD EPYC).", "rev-vdW-DF2 search for a saddle and its ends in our DFT code, with the learned potential PET-MAD choosing the steps (117 atoms): 1,254 s on 16 vCPUs (Intel Xeon).", "r²SCAN+rVV10 single point on a slab in our DFT code, with a search for lower electronic states, 3 runs (111 to 117 atoms): 233 to 518 s each on 16 vCPUs (AMD EPYC, Intel Xeon).", "optB88-vdW single point on a slab in our DFT code, with a search for lower electronic states, 3 runs (111 to 117 atoms): 70 to 139 s each on 16 vCPUs (AMD EPYC, Intel Xeon).", "RPBE single point on a slab in our DFT code, with a search for lower electronic states, 3 runs (111 to 117 atoms): 65 to 129 s each on 16 vCPUs (AMD EPYC, Intel Xeon).", "rev-vdW-DF2 force constants of an adsorbate by finite differences in our DFT code (117 atoms): 1,083 s on 16 vCPUs (AMD EPYC)."]}